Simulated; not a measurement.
{"formula": "LuRh4B4", "space_group": "I4_1/acd", "property": "orbital make-up of the electronic states", "method": {"name": "r²SCAN, with Löwdin's projections of the states", "program": "our DFT code", "known_error": "In our tests on 61 crystals, our DFT code and VASP agreed within 0.05 eV on a centre and 1 point on a share nine times in ten, but another choice of orbitals often changes a share by 10 to 60% of itself, and typically moves a centre by 0.1 eV, or by 0.3 for an early metal's d and 0.7 for a metal's p."}, "notes": ["Our DFT code projects the states on free atoms' orbitals, made orthogonal by Löwdin's method, and our own script averages over energy, so counts and shares are approximate.", "A shell's centre is the mean energy of the middle 80% of its filled states, over all its element's atoms, and its marks are the means around their 10% and 90% points. Its count includes its share of the bonds, so a formally empty shell has one too.", "Energies are from the Fermi level, and states are counted down to −12 eV, or −17 for Lu 5d and B 2p. A shell may have gaps between its marks, so its centre is a mean and needn't be a level. Weight in a distant band can pull a mark far out, and the centre too.", "Densities of states are of both spins, and are converged to about 5%, except beside narrow peaks and in dips. Those at the Fermi level are averaged over about 0.1 eV, so beside a steep edge they take in its tail.", "The rest of the states lies in shells that aren't named, such as most elements' outer s, or in no orbital, as between the atoms. Most metals' empty p shells aren't projected on, so their neighbours' counts and shares take in part of that weight.", "The d shell of Lu is wide enough to take in part of the neighbours' states, so its weight in the filled states and at the Fermi level can be too high.", "r²SCAN puts Lu's filled 4f levels too high, so their centre is too shallow.", "These states are calculated without spin–orbit coupling, which would split Lu 4f.", "The remaining notes are on the crystal's structure and ground state.", "A real form can lie above another if it is made at high pressure or temperature. DFT can also misrank two forms, as r²SCAN puts rutile above anatase, and hcp Co above bcc."], "caution": "The crystal's structure or ground state is in some doubt; see the notes after the results.", "structure": {"origin_choice": 2, "cell": {"a": 7.467, "c": 14.782}, "sites": [["Lu", "8b", 0, 0.25, 0.125], ["Rh", "32g", 0.1162, 0.096, 0.4384], ["B", "32g", 0.1382, 0.0801, 0.2932]], "relaxed_in": "r²SCAN", "starting_structure": "a calculated one from the Materials Project"}, "values": {"filled_shells": {"Lu 5d": {"electrons_per_atom": 2.0, "centre_eV": -3.92, "lower_mark_eV": -9.3, "upper_mark_eV": -0.8}, "Lu 4f": {"electrons_per_atom": 14.0, "centre_eV": -5.17, "lower_mark_eV": -5.3, "upper_mark_eV": -5.0}, "Rh 4d": {"electrons_per_atom": 8.1, "centre_eV": -3.76, "lower_mark_eV": -6.7, "upper_mark_eV": -1.4}, "B 2p": {"electrons_per_atom": 2.4, "centre_eV": -5.05, "lower_mark_eV": -8.3, "upper_mark_eV": -1.5}}, "states_at_the_fermi_level_per_eV_per_atom": 0.52, "mean_states_per_eV_per_atom_in_ranges_from_the_fermi_level": {"−1.5 to 0 eV": 0.34, "−0.3 to 0 eV": 0.47, "0 to 0.3 eV": 0.47, "0 to 1.5 eV": 0.43}, "shares_at_the_fermi_level_percent": {"Rh 4d": 60, "B 2p": 25, "Lu 5d": 8, "the rest": 7}, "states_at_the_fermi_level_per_eV_per_atom_of_its_element": {"Lu 5d": 0.4, "Lu 4f": 0.003, "Rh 4d": 0.71, "B 2p": 0.29}}, "ground_state": {"method": "r²SCAN", "program": "our DFT code", "energy_above_hull_meV_per_atom": 26, "magnetic_order": "none"}, "notes_on_the_results": {"notes": ["Within 1.5 eV of the Fermi level the density of states, per eV and atom and averaged over about 0.1 eV, is highest (0.76) at the lower end of that range. Within 1.5 eV of the Fermi level it is lowest (0.063) at −1.00 eV.", "The remaining notes are on the crystal's structure and ground state.", "Another structure of this formula, one from the Materials Project in space group Ccce, lies 6 meV per atom below the crystal."]}, "run_times": {"this_property": ["Our DFT code, r²SCAN single point with density of states (36 atoms, 6×6×6 k-mesh, 10×10×10 k-mesh for the density of states): 2.3 min on 16 vCPUs (Intel Xeon)."]}}